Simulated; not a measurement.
{"material": "amorphous Si₅₉Al₄₁ oxide", "family": "silicate glasses and oxynitrides", "design": {"base": "Si", "second": "Al", "second_percent": 41, "third": null, "third_percent": 0, "fourth": null, "fourth_percent": 0, "nitrogen": 0}, "nominal_atomic_percent": {"Al": 14.67, "O": 64.22, "Si": 21.11}, "method": "One cell of this glass, which learned potentials quenched from the melt and DFT then relaxed. One cell's values scatter about the glass's. Springs kept the hot anions from pairing. So fast a quench leaves more disorder than a real glass has, and the composition may really crystallise or unmix. VASP then calculated the cells in r²SCAN+rVV10 at one k-point, without spin. A cell counts as relaxed if no force is over 0.15 eV/Å. A learned potential proposes how the ions follow a strain or a field, and directions in which it slides are pinned. That can leave one cell's modulus a fifth too high. The moduli are Voigt's averages, an upper bound. Neighbours are counted within 1.32 times the cation's usual distance to its three nearest anions, and their means are over the cations. The mean bond length averages each kind of bond's median. The formation energy is from the elements' crystals and molecules, whose runs had their own cutoff and k-meshes, with no correction. The electrons' responses are plain r²SCAN's. The spectrum is of independent electrons on a finer mesh, with the empty bands raised by HSE06's shift. Tauc's line is fitted where α is 30,000 to 200,000 per cm, and no gap is given where it ends well below the cells' lowest transitions. The index is at 633 nm, from ε∞ in a finite field, with that spectrum's dispersion.", "check_against_measurements": {"summary": "Against measurements on dense films and bulk glasses of oxides and oxynitrides, this method's mean error, and its root-mean-square error in a change, were: density 1% low and 5% (45 cases); Young's modulus 18% low and 21% (29 cases); index 1% high and 3% (34 cases); dielectric constant κ 3% low and 37% (76 cases); Tauc gap 13% low and 23% (31 cases, and 1 with no value). Over amorphous materials of all sorts, they were 1% high and 2% for 50 bond lengths, and 1% high and 13% for 53 coordination numbers. No formation energy or thermal conductivity was compared.", "properties": {"density": {"bar": "met", "least_change_taken_as_resolved": "12%"}, "Young's modulus": {"bar": "missed, with an error in a change of 21% (23% among films), against a bar of 11% and 64% for predicting no change", "least_change_taken_as_resolved": "26%"}, "refractive index": {"bar": "missed, with an error in a change of 4.1% among films, against a bar of 3.5% and 19% for predicting no change", "least_change_taken_as_resolved": "7%"}, "dielectric constant κ": {"bar": "missed, with an error in a change of 37% (45% among films), against a bar of 15% and 90% for predicting no change", "least_change_taken_as_resolved": "45%"}, "Tauc gap": {"bar": "missed, with an error in a change of 23%, against a bar of 9% and 39% for predicting no change", "least_change_taken_as_resolved": "26%"}, "mean bond length": {"bar": "missed, with an error in a change of 2.7% among films, against a bar of 2% and 22% for predicting no change", "least_change_taken_as_resolved": "4%"}, "mean coordination number": {"bar": "missed, with an error in a change of 13% (15% among films), against a bar of 10% and 69% for predicting no change", "least_change_taken_as_resolved": "17%"}}}, "atoms_in_the_cell": {"Al": 14, "O": 63, "Si": 21}, "density_g_per_cm3": 2.275, "youngs_modulus_gpa": 72.176, "mean_coordination": 4.057, "mean_bond_length_angstrom": 1.683, "formation_energy_ev_per_atom": -3.0, "static_dielectric_constant": 4.304, "refractive_index": 1.486, "tauc_gap_ev": 6.404, "bulk_modulus_gpa": 41.814, "shear_modulus_gpa": 29.768, "electronic_dielectric_constant": 2.183, "hse06_gap_between_levels_at_gamma_ev": 5.886, "failures": [], "structure_from_the_learned_potential": {"cubic_cell_side_angstrom": 11.283, "positions_angstrom": {"Al": [[3.799, 9.792, 9.95], [9.196, 6.156, 7.044], [8.0, 10.512, 2.495], [5.819, 0.849, 10.03], [2.871, 11.263, 1.394], [6.3, 1.493, 5.49], [1.495, 4.69, 4.254], [5.75, 9.772, 0.607], [1.188, 8.229, 8.704], [6.357, 2.728, 7.683], [4.292, 4.48, 3.175], [9.703, 3.722, 3.852], [10.967, 4.458, 1.473], [6.87, 4.612, 5.294]], "O": [[1.996, 6.291, 3.806], [2.337, 1.615, 1.231], [1.301, 3.974, 1.082], [4.136, 3.507, 1.513], [6.682, 8.891, 7.848], [2.762, 2.025, 7.692], [5.36, 4.518, 4.473], [2.242, 7.554, 1.367], [1.891, 8.809, 7.226], [7.758, 5.62, 6.347], [8.199, 8.793, 2.618], [9.102, 9.646, 10.892], [6.987, 1.408, 8.73], [6.043, 8.216, 1.319], [9.291, 3.872, 2.019], [0.533, 1.762, 6.625], [2.256, 8.84, 10.21], [9.363, 1.816, 7.612], [5.513, 2.224, 10.978], [1.588, 10.16, 1.118], [10.314, 5.087, 0.008], [10.997, 8.976, 9.165], [6.86, 10.954, 10.852], [7.652, 6.214, 2.099], [4.27, 8.289, 5.866], [7.412, 0.423, 6.259], [5.429, 10.06, 4.448], [9.076, 0.883, 10.027], [2.647, 3.631, 3.293], [4.344, 0.223, 9.075], [9.207, 7.246, 10.348], [9.052, 7.754, 7.665], [5.615, 1.355, 3.951], [10.034, 0.071, 5.81], [5.114, 1.622, 6.913], [5.345, 4.884, 10.9], [3.507, 10.796, 6.721], [6.649, 3.779, 1.616], [5.393, 8.967, 10.259], [4.149, 8.799, 8.338], [1.058, 6.504, 8.656], [8.335, 9.346, 5.786], [7.806, 5.096, 10.134], [11.219, 4.484, 3.365], [4.137, 10.619, 0.233], [6.968, 3.02, 6.084], [3.664, 8.353, 3.375], [8.03, 4.387, 3.922], [3.682, 11.226, 2.887], [11.28, 8.207, 0.313], [5.942, 4.123, 8.5], [8.659, 10.452, 8.175], [6.165, 7.582, 3.911], [9.909, 5.314, 8.676], [9.858, 2.628, 5.113], [5.862, 6.665, 9.024], [8.769, 0.246, 1.329], [10.829, 5.672, 6.499], [8.275, 0.078, 3.917], [0.912, 3.917, 8.157], [1.851, 3.902, 5.77], [4.115, 5.972, 2.353], [6.209, 10.778, 2.094]], "Si": [[6.267, 5.215, 9.611], [8.538, 11.115, 11.117], [1.516, 8.703, 0.504], [7.02, 7.707, 2.482], [2.482, 3.107, 1.709], [1.558, 2.942, 7.019], [10.274, 1.597, 6.259], [5.188, 11.222, 3.329], [0.197, 5.359, 7.963], [8.526, 10.902, 5.398], [5.654, 8.224, 8.846], [10.166, 8.54, 10.454], [5.45, 3.568, 0.529], [3.391, 9.165, 6.889], [3.847, 0.841, 7.573], [7.827, 4.632, 2.294], [2.97, 7.024, 2.732], [8.237, 9.071, 7.382], [4.915, 8.521, 4.378], [9.33, 5.665, 10.196], [8.543, 0.751, 8.494]]}}, "structure_relaxed_by_dft": {"cubic_cell_side_angstrom": 11.298, "positions_angstrom": {"Al": [[3.806, 9.806, 9.963], [9.208, 6.167, 7.061], [8.015, 10.528, 2.491], [5.824, 0.846, 10.047], [2.886, 11.277, 1.393], [6.3, 1.503, 5.494], [1.498, 4.691, 4.251], [5.761, 9.791, 0.604], [1.192, 8.24, 8.721], [6.369, 2.73, 7.698], [4.301, 4.481, 3.179], [9.708, 3.756, 3.871], [10.979, 4.453, 1.481], [6.879, 4.62, 5.312]], "O": [[2.006, 6.285, 3.782], [2.356, 1.614, 1.233], [1.3, 3.979, 1.089], [4.143, 3.51, 1.517], [6.694, 8.89, 7.858], [2.756, 2.023, 7.69], [5.375, 4.531, 4.476], [2.271, 7.559, 1.349], [1.904, 8.804, 7.243], [7.764, 5.626, 6.373], [8.203, 8.808, 2.606], [9.114, 9.658, 10.904], [6.988, 1.404, 8.747], [6.03, 8.236, 1.325], [9.297, 3.896, 2.038], [0.517, 1.772, 6.636], [2.264, 8.855, 10.217], [9.361, 1.822, 7.62], [5.536, 2.218, 11.006], [1.611, 10.164, 1.124], [10.32, 5.095, 0.025], [11.017, 8.995, 9.179], [6.872, 10.968, 10.864], [7.652, 6.227, 2.091], [4.283, 8.302, 5.87], [7.405, 0.428, 6.26], [5.447, 10.068, 4.441], [9.092, 0.887, 10.038], [2.655, 3.636, 3.294], [4.346, 0.231, 9.088], [9.227, 7.258, 10.365], [9.073, 7.766, 7.68], [5.629, 1.358, 3.951], [10.029, 0.081, 5.816], [5.122, 1.624, 6.927], [5.351, 4.883, 10.924], [3.515, 10.806, 6.734], [6.655, 3.777, 1.635], [5.407, 8.987, 10.271], [4.165, 8.816, 8.349], [1.043, 6.515, 8.686], [8.339, 9.361, 5.798], [7.813, 5.118, 10.155], [11.234, 4.485, 3.37], [4.151, 10.637, 0.229], [6.967, 3.027, 6.094], [3.674, 8.356, 3.376], [8.036, 4.417, 3.939], [3.7, 11.235, 2.884], [0.008, 8.221, 0.311], [5.957, 4.123, 8.523], [8.655, 10.469, 8.187], [6.176, 7.587, 3.915], [9.92, 5.322, 8.696], [9.854, 2.643, 5.116], [5.857, 6.672, 9.048], [8.79, 0.243, 1.325], [10.838, 5.683, 6.516], [8.275, 0.069, 3.918], [0.908, 3.922, 8.163], [1.851, 3.903, 5.768], [4.141, 5.974, 2.351], [6.226, 10.798, 2.085]], "Si": [[6.272, 5.221, 9.634], [8.55, 11.129, 11.126], [1.533, 8.711, 0.499], [7.02, 7.72, 2.479], [2.49, 3.109, 1.708], [1.551, 2.947, 7.021], [10.272, 1.609, 6.263], [5.209, 11.238, 3.326], [0.191, 5.367, 7.983], [8.522, 10.917, 5.403], [5.665, 8.235, 8.862], [10.185, 8.554, 10.469], [5.46, 3.565, 0.539], [3.402, 9.172, 6.898], [3.85, 0.844, 7.58], [7.827, 4.649, 2.307], [2.989, 7.026, 2.719], [8.25, 9.081, 7.394], [4.927, 8.53, 4.378], [9.343, 5.673, 10.218], [8.545, 0.754, 8.507]]}}, "run_times": ["melt and quench on the learned potential PET-MAD-S 1.6 (with VASP's single points, to correct its pressure), 6 runs (98 to 103 atoms): 2,719 to 3,945 s each on 4 vCPUs (Intel Xeon).", "r²SCAN+rVV10 relaxation in VASP, 6 runs (98 to 103 atoms): 172 to 401 s each on 16 vCPUs (AMD EPYC, Intel Xeon).", "r²SCAN response to a field in VASP, 4 runs (98 to 103 atoms): 1,221 to 1,732 s each on 16 vCPUs (AMD EPYC).", "r²SCAN+rVV10 force constants in VASP, 4 runs (98 to 103 atoms): 398 to 579 s each on 16 vCPUs (AMD EPYC, Intel Xeon).", "r²SCAN+rVV10 elastic constants in VASP, 6 runs (98 to 103 atoms): 615 to 995 s each on 16 vCPUs (AMD EPYC, Intel Xeon).", "HSE06 levels in VASP, 4 runs (98 to 103 atoms): 61 to 290 s each on 16 vCPUs (AMD EPYC, Intel Xeon).", "r²SCAN optical spectrum in VASP, 4 runs (98 to 103 atoms): 376 to 1,149 s each on 16 vCPUs (AMD EPYC, Intel Xeon).", "r²SCAN response to a field in VASP (again, by damped steps, as the Born charges had missed their sum rule), 2 runs (98 to 103 atoms): 1,344 to 1,380 s each on 16 vCPUs (AMD EPYC, Intel Xeon)."]}